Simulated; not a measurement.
{"formula": "Rb2CeAu2Se4", "space_group": "C2/m", "property": "spin–orbit splittings at the band edges", "method": {"name": "r²SCAN with spin–orbit coupling", "program": "dft", "known_error": "In our tests on 11 semiconductors with no atom heavier than tellurium, r²SCAN's split-off energies were typically 5% under the measured ones (in Carrier and Wei, arXiv:cond-mat/0403409), while its gaps are usually too narrow, and its spin splittings have had only one test against measurement (Sakano et al., arXiv:1205.3005)."}, "notes": ["The bands, and so the gap, were made self-consistent with spin–orbit coupling, with no atom moved.", "The crystal has an inversion, which with time reversal keeps every level twofold, so no band's spins are split.", "Coordinates of k are in the reciprocal axes of the conventional cell.", "The remaining notes are on the crystal's structure and ground state.", "r²SCAN leaves the 4f electron of trivalent Ce at the Fermi level, which can make an insulator a metal. A partly filled 4f shell has several states in r²SCAN, and a calculation can end in one that is up to 0.1 eV per atom above the lowest.", "The ground state's two gaps alone don't show whether spin–orbit coupling has inverted the bands."], "caution": "Some of these results are doubtful; see the notes after them.", "structure": {"cell": {"a": 15.258, "b": 4.228, "c": 8.133, "beta": 109.18}, "sites": [["Rb", "4i", 0.1342, 0, 0.5747], ["Ce", "2a", 0, 0, 0], ["Au", "4i", 0.3258, 0, 0.0104], ["Se", "4i", 0.1952, 0, 0.1955], ["Se", "4i", 0.4891, 0, 0.24]], "relaxed_in": "r²SCAN+rVV10", "starting_structure": "a calculated one from the Alexandria database"}, "values": {"r²SCAN_gap_without_the_coupling_eV": 0.18, "r²SCAN_gap_with_the_coupling_eV": 0.08, "valence_top_at": "Γ", "conduction_bottom_at": "near k = (0, 0.5, 0)", "valence_spin_splitting_meV": 0, "valence_spin_splitting_coefficient_α_eV_Å": 0, "conduction_spin_splitting_meV": 0, "conduction_spin_splitting_coefficient_α_eV_Å": 0}, "ground_state": {"method": "r²SCAN+rVV10", "program": "dft", "energy_above_hull_meV_per_atom": 53, "magnetic_order": "none"}, "notes_on_the_results": {"notes": ["In so narrow a gap the coupling may have inverted the bands, which this calculation doesn't check.", "Without the coupling, the conduction edge at the zone-boundary point k = (0.5, 0.5, 0) has three levels within 116 meV. With it, the second pair of levels there lies 200 meV higher than the first, and the third 321 meV higher. The closest fit to one threefold level has a split-off energy of 245 meV. That doesn't count as a value, since they may be unrelated f levels of Ce.", "Without the coupling, the valence edge isn't a threefold level that lies clear of the other bands, so it gets no split-off energy.", "The remaining notes are on the crystal's structure and ground state.", "In r²SCAN+rVV10, a gap as narrow as this crystal's is often half the real one, or less.", "Its Ce comes out tetravalent, with no moment, which is doubtful in a compound without N, O, F or Cl: in our tests Ce was trivalent in all 30 such compounds that had a gap and a measured structure, though most of their formulas ask for that. So the real crystal, if it exists, may have moments on Ce, and then a narrower gap or none, whatever the method's usual error."]}, "run_times": {"this_property": ["r²SCAN single point, 2 runs (9 atoms): 14 s (36 k-points) and 40 s (160 k-points) on 4 vCPUs (Intel Xeon).", "r²SCAN single point with band energies (9 atoms, 96 k-points, bands at 179 k-points): 18 s on 16 vCPUs (Intel Xeon).", "r²SCAN single point with band energies (9 atoms, 96 k-points, bands at 20 k-points): 35 s on 4 vCPUs (Intel Xeon).", "r²SCAN+SOC single point with band energies (9 atoms, 80 k-points, with a search for the band edges over many further k-points): 28 s on 16 vCPUs (Intel Xeon).", "Together these used 18 vCPU-minutes."]}}